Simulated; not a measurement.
{"property": "adsorption energy", "adsorbate": "Hdmpd", "adsorbate_name": "2,4-dimethyl-1,3-pentadiene", "adsorbate_formula": "C7H12", "surface": "bare Cu(111)", "series": ["Adsorption of Hdmpd on the metals, nitrides and oxides that meet in selective deposition, changing the surface"], "definition": "The energy of the slab with one adsorbate, less those of the relaxed clean slab and the free adsorbate, so that a negative one means binding. It has no zero-point, thermal or spin–orbit term.", "method": "Plane-wave PAW DFT, with a dipole correction and Gaussian smearing of 0.2 eV, extrapolated to none. r²SCAN+rVV10 relaxed the slabs at a cutoff of 570 eV with a shifted 2×2 mesh, and their energies are single points with a shifted 4×4 mesh. rev-vdW-DF2 and vdW-DF2 each relaxed the lowest structure and its references again, with no search of its own (so a looser form may be lower in it) and with the slab scaled to its own lattice, at 510 eV (570 for vdW-DF2). The free adsorbate is in a box, at Γ with 0.01 eV of smearing, relaxed from a conformer that the learned potential OrbMol chose. The DFT code's cutoffs are the middle of a smooth edge, and its single points have its search for lower electronic states. The slab's runs have no spin.", "slab": "The slab was cut from the bulk crystal, with 4 atomic layers. The lowest 2 are held at the bulk's places. Its cell has 64 Cu, and one adsorbate on one side, which is 1.14 per nm².", "search": "The learned potential PET-MAD with D3 and another learned potential proposed poses from 240 starts and 62 further moves. DFT took a few steps in 5 trials, and went on to relax 3. The search was for the whole molecule, and didn't look for its reactions, whose products may lie much lower. Starts were put in contact, so a barrier may lie between the gas and a structure here.", "known_errors": "Against 16 measured energies of NH₃ and small organic molecules on Cu, Ag, Au and Pt, r²SCAN+rVV10 failed our check. It missed them by 0.22 eV on average (31% of their mean), always binding too strongly, and changes between like cases by 0.22 eV (42%). The other methods' errors in the energies were 11% in rev-vdW-DF2, 34% in vdW-DF2 and 55% in RPBE (4 cases). Against the RPA on its own structures, on Cu, Ru, Mo and TiN, r²SCAN+rVV10 bound molecules more strongly by 0.42 eV on average (44%, in 38 cases), and atoms and radicals by 0.45 eV (12%, in 17). rev-vdW-DF2 did so by 21% and 13%. In 70 random cases, two searches that were at least as thorough as this one differed by over 0.05 eV in five (by up to 1.2 eV, or about 50%), and in a sixth only one of them found a minimum with the molecule whole. So a lower structure is missed in a few per cent or more. In 25 cases, 1.3 to 2 times the area moved the energy by 0.02 eV on average (1%), and 0.19 at most. On ten metallic faces two more held layers moved CO's and O's energies by 0.06 eV on average (2%), and by 0.13 at most.", "adsorption_energy_eV": {"r²SCAN+rVV10": -1.11, "rev-vdW-DF2": -0.84, "vdW-DF2": -0.63}, "agreement": "The 3 functionals agree on the sign. They span 0.48 eV, or 43% of r²SCAN+rVV10's value.", "log10_of_the_desorption_rate_per_s": {"about": "Only an estimate, which takes the binding energy for the barrier. Its prefactor of 1e16 per second is assumed, and could be off by two or three powers of ten. Each 0.1 eV of error in the energy is about another, and r²SCAN+rVV10 mostly binds too strongly, so the true rate is probably higher, and may lie outside the range. A reaction may come first.", "150 °C": {"r²SCAN+rVV10": 3, "range_over_the_functionals": [3, 8]}, "300 °C": {"r²SCAN+rVV10": 6, "range_over_the_functionals": [6, 10]}}, "in_r²SCAN+rVV10": {"geometry": {"about": "A bond here is a distance within 0.4 Å of the sum of two covalent radii, or 0.3 Å with H.", "binding": "2 of its C are each bonded to 1 Cu of the surface.", "bonds_to_the_surface": {"adsorbate C (which had bonds to 1 C and 2 H) to surface Cu": {"ang": [2.22], "bond_index_ICOBI": [0.18]}, "adsorbate C (which had bonds to 3 C) to surface Cu": {"ang": [2.44], "bond_index_ICOBI": [0.1]}}, "height_of_its_lowest_C_over_the_outermost_Cu_ang": 2.3, "its_most_changed_bonds_free_and_adsorbed_ang": {"C–C": [[1.338, 1.383], [1.343, 1.363], [1.464, 1.458], [1.498, 1.496]]}, "largest_move_in_the_slab_but_for_H_ang": {"Cu": 0.19}, "shortest_distance_to_its_periodic_images_ang": 3.48}, "parts_of_the_energy_eV": {"straining_the_slab": 0.12, "straining_the_adsorbate": 0.22, "between_its_periodic_images_without_the_slab": -0.01, "joining_the_two_in_those_shapes": -1.44}, "rVV10's_term_within_the_whole_eV": -0.67, "bader_charges_e": {"net_on_the_adsorbate's_atoms": -0.03, "at_its_closest_bonds_before_and_after": {"adsorbate C (which had bonds to 1 C and 2 H)": [-0.05, -0.14], "adsorbate C (which had bonds to 3 C)": [-0.01, -0.04], "surface Cu": [-0.03, 0.12]}}, "dipole_of_the_free_adsorbate_debye": 0.65, "work_function_clean_and_covered_eV": [4.93, 3.55], "d_band_centre_of_the_clean_site_from_the_fermi_level_eV": {"Cu": -2.6}, "other_relaxed_structures": [{"binding": "1 of its C is bonded to 1 Cu of the surface.", "closest_bonds": ["adsorbate C (which had bonds to 1 C and 2 H) to surface Cu, 2.26 Å"], "energy_from_the_same_zero_eV": -1.09}], "structure": {"about": "In Å, from the slab's nearest atom, with z along the outward normal.", "cell_ang": [[10.07, 0.0, 0.0], [-5.035, 8.721, 0.0], [0.0, 0.0, 27.0]], "adsorbate": ["C -0.19 0.64 2.12", "C -0.05 -0.72 2.33", "C 1.29 -1.24 2.76", "C -1.26 -1.52 2.39", "C -1.47 -2.82 2.76", "C -2.88 -3.28 2.99", "C -0.44 -3.86 3.07", "H 0.65 1.30 2.31", "H -1.18 1.10 2.13", "H 1.24 -1.57 3.80", "H 2.05 -0.46 2.68", "H 1.65 -2.09 2.17", "H -2.17 -0.93 2.25", "H -3.62 -2.53 2.72", "H -3.01 -3.54 4.05", "H -3.09 -4.19 2.42", "H -0.33 -3.96 4.15", "H -0.78 -4.83 2.69", "H 0.54 -3.66 2.64"], "nearest_atoms_of_the_slab": ["Cu 0.00 0.00 0.00", "Cu 1.27 -2.23 -0.23", "Cu -1.28 2.18 -0.21", "Cu -1.29 -2.23 -0.11", "Cu -2.57 -0.02 -0.23", "Cu -2.54 -4.40 -0.21", "Cu 1.25 2.17 -0.20", "Cu -3.81 -2.21 -0.21", "Cu 2.53 -0.03 -0.22", "Cu 0.00 -4.40 -0.21", "Cu 3.77 -2.21 -0.20", "Cu -5.06 -4.38 -0.19", "Cu -1.27 -6.57 -0.19", "Cu 2.50 -4.39 -0.19", "Cu -3.80 2.16 -0.19", "Cu -5.05 -0.02 -0.19"]}}, "as_the_other_functionals_relaxed_it": {"rev-vdW-DF2": {"lattice_longer_by_percent": 1.3, "binding": "1 of its C is bonded to 1 Cu of the surface.", "bond_from_its_C_to_Cu_ang": 2.34}, "vdW-DF2": {"lattice_longer_by_percent": 5.4, "binding": "No atom of it is within bonding distance of the surface, and it has no ordinary hydrogen bond.", "distance_from_its_C_to_Cu_ang": 3.12}}, "orbital_levels_from_the_vacuum_eV": {"about": "An empty level within 1.2 eV of the vacuum is left out.", "r²SCAN+rVV10": {"free_adsorbate": {"highest_filled": -5.44}}}, "runs_below": "They are those on the slab with its adsorbate, and any that ran out of memory. The references' had like inputs, and are left out with their warnings. The first steps were stopped after six on purpose, which the DFT code can call a failure.", "run_times": ["relaxations with a learned potential, and not DFT (83 atoms): 32 s on one shared H100.", "search for poses with the learned potential PET-MAD-S 1.6.0 and D3 (83 atoms): 848 s on 16 vCPUs (Intel Xeon).", "r²SCAN+rVV10 first steps from several poses in the DFT code, 2 runs (83 atoms): 424 to 907 s each on 8 vCPUs (Intel Xeon).", "r²SCAN+rVV10 relaxation, 3 runs (83 atoms): 574 to 1,011 s each on 8 vCPUs (AMD EPYC).", "r²SCAN+rVV10 single point, 2 runs (83 atoms): 498 to 675 s each on 16 vCPUs (AMD EPYC, Intel Xeon).", "rev-vdW-DF2 relaxation (83 atoms): 1,094 s on 8 vCPUs (Intel Xeon).", "rev-vdW-DF2 single point (83 atoms): 111 s on 16 vCPUs (AMD EPYC).", "vdW-DF2 relaxation (83 atoms): 776 s on 8 vCPUs (AMD EPYC).", "vdW-DF2 single point (83 atoms): 101 s on 16 vCPUs (AMD EPYC)."]}